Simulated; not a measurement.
{"film": "amorphous In–Ga–Sn–Zn oxide (In:Ga:Sn:Zn = 2:1:1:2)", "defect": "one added H", "series": "Added H atoms in amorphous In–Ga–Sn–Zn oxide (In:Ga:Sn:Zn = 2:1:1:2), from site to site", "method": "Plane-wave PAW DFT in our DFT code, at the one k-point (¼, ¼, ¼) and at the film's own fixed lattice. r²SCAN found the structures, with the middle of a smooth cutoff at 330 eV in the searches and then at 540 eV. HSE06, DD-PBE0 and HISS are single points at those structures, at 510 eV. DD-PBE0 has 1/ε∞ = 0.259 of exact exchange, by the film's calculated ε∞, and HISS is a double range-separated hybrid. An even number of electrons was relaxed without spin, and then tested for a lower magnetic state in r²SCAN, but in the hybrids only at saddles with a narrow gap. \"HSE06, relaxed\" is no single point, but has each structure converged again in HSE06. At each charge DFT relaxed starting structures about the site, and for a full shell that stayed there a learned potential proposed more. The lowest form at the site was taken, which needn't be the lowest in the cell. Where hops were searched, it then settled, step by step, into any lower minimum that it reaches with its electrons kept, either over less than 0.2 eV or, if that minimum is no hop away, by a way no higher than its lowest hop. Values are for the settled form unless they say otherwise. H was searched throughout one sphere, of radius 3.5 Å about an O, so its forms lie at different places. At +1 it's a hydroxyl. At −1 it was searched as H⁻ on metal, and separately as a hydroxyl beside two electrons that metals trap within 4.2 Å of the H, and a level takes the lower of those in each method unless it says otherwise. That second search mostly began by drawing two metals together as the O between them made way, or by making room for a lone pair on any Sn, Sb or Ge. It had no learned potential, hops or settling, so how fast its form arises is unknown, and charge 0 wasn't started from it. A hop moves an O or H by over 1.5 Å to another site, or changes what an H is bonded to. It keeps any trapped electrons at every minimum and saddle on its way, and in r²SCAN has a barrier back of at least 0.15 eV. Its barrier is r²SCAN's highest saddle over the start, with no zero-point energy or correction for images. Where it has several, those within 0.1 eV of that one were tested too, and some lower ones, as where its prefactor is large. Its rate adds the waiting time over any of them that lengthens the wait by a quarter or more in some method. An untested one may still be the slowest. A rate is along that one way, and counts no time in any minimum but the start. A hop's end may fall further. A single hop may be undone, so these aren't the activation energies of diffusion. Climbing-image nudged elastic bands (NEBs) ran towards the likeliest neighbouring minima. A saddle was sought at each hump, and any that converged was relaxed down both sides, until saddles, or NEBs with no hump, joined the two ends, or a few rounds had run. The lowest hops found are given, with each sort of end in turn. Rates are from harmonic transition-state theory with quantum modes and no thermal expansion, times Skodje and Truhlar's tunnelling factor for a parabolic barrier. A prefactor is one saddle's rate divided by exp(−barrier/kT), so it includes the zero-point energy, which the barrier leaves out. Every method's rate has r²SCAN's prefactor, in which any other mode within 15 cm⁻¹ of zero counts as 15. The modes are the whole cell's, at the lower cutoff. Structures and charges are r²SCAN's. A metal counts as bonded to O and to H within 2.65 and 2.45 Å for In, 2.35 and 2.2 Å for Ga, 2.6 and 2.35 Å for Sn and 2.5 and 2.25 Å for Zn. A bond to O is broken or made if it passes that by 0.15 Å on both sides. Coordinates are in Å from the O, the vacant site, the H or the middle of two H.", "film's_making": "The film is modelled by 6 cubic and periodic cells of 145 atoms, with no surface and no hydrogen of their own. They're fully oxidised (In at +3, Ga at +3, Sn at +4, Zn at +2), so no cation dopes them, and they have no carriers. A learned potential cooled each from a melt, at 30 K/ps from 1,900 to 700 K, at no pressure. Its cations began mixed at random, and cells so small can't show whether they would separate. 1 more of this film's cells was dropped for beginning to crystallise. r²SCAN relaxed the cells to zero pressure, though a cube keeps a shear stress, mostly of 1 to 2 GPa, and aged them: it put a vacancy (neutral, and +2) or a proton at each O, or a hydride beside each metal atom, relaxed, undid that and relaxed again, and kept forms that were over 0.04 eV lower with no O–O or metal–metal bond. A wider search can still find lower ones. A sputtered or ALD film isn't made so, and its structure may differ.", "known_errors": "A random sample of defects was repeated, across some tens of amorphous oxides of In or Sn with various other cations. At the same structures, 55 r²SCAN barriers differed in VASP by 0.04 eV (root mean square; 5% of their mean). Against the RPA at the same structures, 227 barriers differed by 14% of their mean in r²SCAN, 8% in HSE06, 7% in DD-PBE0 and 18% in HISS (root mean squares). On average r²SCAN's were 7% lower, and HISS's 7% higher. The following tests are of the same methods in amorphous In–Ga–Zn oxides, and not in this film. At 34 sites r²SCAN's search was repeated with twice the effort and another seed. Of their 50 lowest barriers, 37 stayed within 0.05 eV. The rest moved by a median of 24%, and three several-fold, mostly as the defect began in another form. At the full cutoff and with opposite finite differences, 12 hops' r²SCAN prefactors moved by 0.08 of a decade (root mean square; 20%), but the harmonic approximation itself wasn't tested. Converged again in cells eight times as large, in r²SCAN at the lower cutoff, 61 barriers moved by 0.10 eV (root mean square; 12% of their mean), and most where the defect rearranges the film widely. Nine more had saddles whose filled level lay over r²SCAN's conduction edge or within 0.3 eV of it, and at least four of those ionised. Even with their electrons kept at the defect, the nine fell by 25% on average (17% in HSE06 at those structures), and two by over 75%. ", "lab_check": "Nothing that this method gives for defects in this film has been checked against measurements. Against six measured amorphous oxides with Sn or Mg, HSE06's gaps were on average 31% too narrow, and HISS's and DD-PBE0's 12 and 15% off (root mean squares). What follows is of the same method in oxides of In, Ga and Zn alone. We found no measurement of single hops in a film, or of H⁻'s, so only H⁺'s long-range diffusion was tested. For H⁺ in crystalline In₂O₃, HSE06's diffusivity at 450 °C was 6 times the measured one, within our bar of 30 times, but its activation energy was 44% (0.21 eV) too high, which misses our bar of 25%. In amorphous InGaZnO₄, HSE06's diffusivity (a geometric mean of eight cells) was off from four measured ones by a factor of 12 (from the logarithms' root mean square), within the bar of 30, being about 12 times too low at 100 °C and 19 times too high at 400. Its activation energy was 54% (0.44 eV) over the slope through those four, which misses the bar of 25%, and the other methods' were 46 to 68% over. The search was widened after the first comparison, in which HSE06 had a factor of 14 and 61%. The four are from one study, by way of a later paper's figure, of films rich in H whose ratio we took to be 1:1:1, and don't lie on one line: deuterium's slope up to 200 °C is 0.89 eV, and H's from 300 °C is 1.29. In crystalline ZnO, where we set no bar as measured slopes disagree, HSE06's diffusivity at 300 °C was about 85 times two measured ones, which traps may lower. Models of films' anneals and transistors' drift that were built on like calculations have missed their tests against measurements.", "cell": {"atoms": "In20 Ga10 Sn10 Zn20 O85", "side_Å": 12.12, "film's_density_g/cm³": 6.36}, "site": "cell 5, site 68, an O that was chosen at random, apart from its cell's others", "charges": [{"charge": "+1", "start": {"hydrogen_is": "a hydroxyl", "hydrogen": [{"nearest_O_Å": 0.974, "next_O_Å": 2.3, "between_those_O_Å": 3.18, "nearest_O's_metals": "Zn at 2.00 Å (4 O), Sn at 2.24 Å (6 O), In at 2.44 Å (6 O)", "Bader_charge_e": 0.59}]}, "search": "14 relaxations at neighbouring places, 30 NEBs and 34 saddles, after pooling with another search in this cell", "hops": [{"hop": "the proton moves to another O", "saddles_on_the_way": 2, "H_moves_Å": [1.08], "film's_change": {"furthest_move": "O by 1.22 Å", "move_over_0.5_Å": "3 O, 1 Sn and 1 In", "bonds_broken": "2 In–O and 1 Sn–O", "bonds_made": "1 In–O"}, "saddle": {"its_unstable_mode_moves_most": "H", "hydrogen": [{"nearest_O_Å": 1.179, "next_O_Å": 1.29, "between_those_O_Å": 2.47, "nearest_O's_metals": "Sn at 2.03 Å (5 O), Zn at 2.04 Å (4 O), In at 2.62 Å (6 O)", "Bader_charge_e": 0.62}], "atoms_within_3.5_Å_of_the_moving_H_xyz": "H 0.00 0.00 0.00; O -0.87 0.20 0.77; O 0.91 -0.32 -0.87; Zn -2.24 -0.85 -0.30; Sn -0.35 -0.84 2.43; Sn 0.46 0.56 -2.67; Zn 2.79 -0.21 0.55; O 1.68 -0.87 2.19; O -1.39 -1.99 -1.60; In 0.78 -2.44 -1.73; O -0.29 -2.65 1.62; In 0.26 3.12 -0.02; O 2.15 2.27 0.52; O 0.85 2.46 -1.94; O -1.54 0.66 -2.94; O -1.79 2.90 -0.27", "imaginary_wavenumber_cm⁻¹": 770}, "end": {"hydrogen_is": "a hydroxyl", "hydrogen": [{"nearest_O_Å": 0.989, "next_O_Å": 1.85, "between_those_O_Å": 2.84, "nearest_O's_metals": "Sn at 2.11 Å (5 O), In at 2.35 Å (6 O), Zn at 2.44 Å (5 O)", "Bader_charge_e": 0.61}]}, "end_over_the_start_eV": {"r²SCAN": 0.01, "HSE06": -0.02, "DD-PBE0": -0.02, "HISS": -0.03, "HSE06, relaxed": -0.03}, "barrier_eV": {"r²SCAN": 0.33, "HSE06": 0.31, "DD-PBE0": 0.33, "HISS": 0.39, "HSE06, relaxed": 0.3}, "barrier's_range_across_methods": {"eV": 0.08, "percent_of_their_mean": 25}, "repeats": [{"method": "Exact exchange with RPA correlation in our DFT code, on r²SCAN's orbitals, with a screening cutoff of 200 eV and at the same k-point and structures. The program warns of so coarse a mesh, but in one InGaZnO₄ cell a 2×2×2 one moved a level and two barriers by under 0.01 eV (about 1% of a barrier).", "barrier_eV": 0.41}], "zero-point_change_eV": -0.12, "other_saddles_that_slow_it": [{"over_r²SCAN's_highest_eV": {"r²SCAN": -0.03, "HSE06": -0.05, "DD-PBE0": -0.06, "HISS": -0.1}, "imaginary_wavenumber_cm⁻¹": 43, "zero-point_change_eV": -0.01, "prefactor_THz": {"100 °C": 3.9, "250 °C": 3.3, "400 °C": 2.9}}], "rates": {"100 °C": {"prefactor_THz": 310.0, "log10_of_the_rate_per_second": {"r²SCAN": 8.5, "HSE06": 9.0, "DD-PBE0": 8.9, "HISS": 8.6, "HSE06, relaxed": 9.1}, "range_in_decades": 0.6, "H's_rate_over_D's": 1.3}, "250 °C": {"prefactor_THz": 110.0, "log10_of_the_rate_per_second": {"r²SCAN": 9.6, "HSE06": 9.9, "DD-PBE0": 9.9, "HISS": 9.6, "HSE06, relaxed": 10.0}, "range_in_decades": 0.4, "H's_rate_over_D's": 1.3}, "400 °C": {"prefactor_THz": 65.0, "log10_of_the_rate_per_second": {"r²SCAN": 10.2, "HSE06": 10.5, "DD-PBE0": 10.4, "HISS": 10.2, "HSE06, relaxed": 10.5}, "range_in_decades": 0.3, "H's_rate_over_D's": 1.2}}, "notes": ["Its rates, and H's over D's (in r²SCAN), count the other saddle given too, while the barrier and the prefactor beside them are those of r²SCAN's highest alone. A height over it is from single points at both saddles, as the search left them, with spin tested only at a narrow gap. Relaxed HSE06 takes HSE06's."]}, {"hop": "the proton moves to another O", "saddles_on_the_way": 2, "H_moves_Å": [2.38], "film's_change": {"furthest_move": "Zn by 0.80 Å", "move_over_0.5_Å": "3 Zn, 2 O and 1 Sn", "bonds_broken": "2 In–O and 2 Zn–O", "bonds_made": "1 Sn–O and 3 Zn–O"}, "saddle": {"its_unstable_mode_moves_most": "H", "hydrogen": [{"nearest_O_Å": 1.234, "next_O_Å": 1.24, "between_those_O_Å": 2.4, "nearest_O's_metals": "In at 2.13 Å (6 O), In at 2.21 Å (6 O), In at 2.31 Å (6 O)", "Bader_charge_e": 0.6}], "atoms_within_3.5_Å_of_the_moving_H_xyz": "H 0.00 0.00 0.00; O -0.44 1.02 -0.54; O -0.04 -0.87 0.88; In -1.79 0.45 1.11; Zn -0.49 -2.50 -0.04; In 1.34 2.18 -0.44; O -2.68 -0.68 -0.60; In -2.27 0.83 -1.93; O 1.01 2.41 1.66; O -0.47 -0.45 -3.07; O 2.32 -1.60 -1.46; O 1.96 1.32 -2.32; Sn 0.74 -2.06 2.62; O -1.01 1.21 3.07; O 3.20 1.33 0.16; Sn 1.57 -0.64 -3.03", "imaginary_wavenumber_cm⁻¹": 1164}, "end": {"hydrogen_is": "a hydroxyl", "hydrogen": [{"nearest_O_Å": 0.978, "next_O_Å": 1.97, "between_those_O_Å": 2.81, "nearest_O's_metals": "In at 2.19 Å (6 O), In at 2.26 Å (6 O), In at 2.36 Å (5 O)", "Bader_charge_e": 0.6}]}, "end_over_the_start_eV": {"r²SCAN": 0.51, "HSE06": 0.59, "DD-PBE0": 0.6, "HISS": 0.72, "HSE06, relaxed": 0.57}, "barrier_eV": {"r²SCAN": 0.9, "HSE06": 1.0, "DD-PBE0": 1.02, "HISS": 1.19, "HSE06, relaxed": 0.99}, "barrier's_range_across_methods": {"eV": 0.29, "percent_of_their_mean": 29}, "zero-point_change_eV": -0.16, "rates": {"100 °C": {"prefactor_THz": 6900.0, "log10_of_the_rate_per_second": {"r²SCAN": 3.7, "HSE06": 2.4, "DD-PBE0": 2.1, "HISS": -0.2, "HSE06, relaxed": 2.4}, "range_in_decades": 3.9, "H's_rate_over_D's": 5.9}, "250 °C": {"prefactor_THz": 1300.0, "log10_of_the_rate_per_second": {"r²SCAN": 6.5, "HSE06": 5.5, "DD-PBE0": 5.3, "HISS": 3.6, "HSE06, relaxed": 5.5}, "range_in_decades": 2.8, "H's_rate_over_D's": 3.3}, "400 °C": {"prefactor_THz": 610.0, "log10_of_the_rate_per_second": {"r²SCAN": 8.0, "HSE06": 7.3, "DD-PBE0": 7.2, "HISS": 5.9, "HSE06, relaxed": 7.3}, "range_in_decades": 2.2, "H's_rate_over_D's": 2.6}}}, {"hop": "the proton moves to another O", "saddles_on_the_way": 2, "H_moves_Å": [2.83], "film's_change": {"furthest_move": "In by 1.21 Å", "move_over_0.5_Å": "1 In, 1 Zn, 1 Sn and 1 O", "bonds_broken": "1 In–O, 1 Sn–O and 1 Zn–O", "bonds_made": "1 In–O, 2 Sn–O and 1 Zn–O"}, "saddle": {"its_unstable_mode_moves_most": "H", "hydrogen": [{"nearest_O_Å": 1.233, "next_O_Å": 1.24, "between_those_O_Å": 2.46, "nearest_O's_metals": "Zn at 1.97 Å (4 O), In at 2.16 Å (6 O), In at 2.41 Å (5 O)", "Bader_charge_e": 0.6}], "atoms_within_3.5_Å_of_the_moving_H_xyz": "H 0.00 0.00 0.00; O 0.43 0.54 -1.02; O -0.35 -0.75 0.91; Zn 0.31 -1.21 -1.92; Sn 1.77 -1.18 1.07; In -1.26 1.90 -1.04; O 1.99 0.78 1.47; O -0.43 2.55 1.04; O 1.41 -2.36 -0.58; Sn -1.93 -2.12 0.44; O -1.57 -1.95 -1.58; Ga 1.47 2.50 1.18; Ga -2.01 2.06 1.86", "imaginary_wavenumber_cm⁻¹": 1035}, "end": {"hydrogen_is": "a hydroxyl", "hydrogen": [{"nearest_O_Å": 0.98, "next_O_Å": 1.93, "between_those_O_Å": 2.81, "nearest_O's_metals": "Sn at 2.17 Å (6 O), Sn at 2.28 Å (6 O), In at 2.40 Å (6 O)", "Bader_charge_e": 0.6}]}, "end_over_the_start_eV": {"r²SCAN": 0.64, "HSE06": 0.69, "DD-PBE0": 0.7, "HISS": 0.78, "HSE06, relaxed": 0.69}, "barrier_eV": {"r²SCAN": 0.9, "HSE06": 0.98, "DD-PBE0": 1.0, "HISS": 1.14, "HSE06, relaxed": 0.97}, "barrier's_range_across_methods": {"eV": 0.24, "percent_of_their_mean": 24}, "zero-point_change_eV": -0.17, "rates": {"100 °C": {"prefactor_THz": 11000.0, "log10_of_the_rate_per_second": {"r²SCAN": 3.9, "HSE06": 2.7, "DD-PBE0": 2.6, "HISS": 0.6, "HSE06, relaxed": 2.9}, "range_in_decades": 3.3, "H's_rate_over_D's": 4.5}, "250 °C": {"prefactor_THz": 2600.0, "log10_of_the_rate_per_second": {"r²SCAN": 6.7, "HSE06": 5.9, "DD-PBE0": 5.8, "HISS": 4.4, "HSE06, relaxed": 6.0}, "range_in_decades": 2.3, "H's_rate_over_D's": 3.0}, "400 °C": {"prefactor_THz": 1200.0, "log10_of_the_rate_per_second": {"r²SCAN": 8.4, "HSE06": 7.7, "DD-PBE0": 7.6, "HISS": 6.5, "HSE06, relaxed": 7.8}, "range_in_decades": 1.8, "H's_rate_over_D's": 2.4}}, "notes": ["Its prefactor is unusually large, as the modes are much softer at the saddle. The harmonic rate may be too high, or another of its saddles may limit it."]}, {"hop": "the proton moves to another O", "saddles_on_the_way": 2, "H_moves_Å": [3.61], "film's_change": {"furthest_move": "In by 1.20 Å", "move_over_0.5_Å": "1 In, 1 Zn, 1 Ga and 1 O", "bonds_broken": "1 In–O, 1 Ga–O and 1 Zn–O", "bonds_made": "1 In–O, 1 Sn–O and 2 Zn–O"}, "saddle": {"its_unstable_mode_moves_most": "H", "hydrogen": [{"nearest_O_Å": 0.984, "next_O_Å": 1.93, "between_those_O_Å": 2.67, "nearest_O's_metals": "Ga at 1.91 Å (5 O), Sn at 2.15 Å (6 O), In at 2.48 Å (6 O)", "Bader_charge_e": 0.62}], "atoms_within_3.5_Å_of_the_moving_H_xyz": "H 0.00 0.00 0.00; O 0.82 0.05 0.54; O -0.23 -0.06 -1.91; O -1.17 -1.72 0.49; Ga 0.94 1.95 0.46; O -1.16 1.85 0.38; Sn 0.92 -2.10 0.50; In -1.98 1.14 -1.68; O 0.94 2.76 -1.15; Zn -0.51 -1.86 -2.53; O 0.59 -1.93 2.51; O 2.70 -1.74 -0.38; In 1.32 0.22 2.96; Ga -2.75 1.37 1.19; In 0.95 1.47 -2.81; O 1.03 2.24 2.27; O 0.57 -3.14 -1.23; O -0.71 0.27 3.39; In -1.64 -1.53 2.66", "imaginary_wavenumber_cm⁻¹": 431}, "end": {"hydrogen_is": "a hydroxyl", "hydrogen": [{"nearest_O_Å": 1.01, "next_O_Å": 1.54, "between_those_O_Å": 2.52, "nearest_O's_metals": "Ga at 1.85 Å (4 O), Zn at 2.22 Å (4 O), In at 2.29 Å (6 O)", "Bader_charge_e": 0.64}]}, "end_over_the_start_eV": {"r²SCAN": 0.23, "HSE06": 0.27, "DD-PBE0": 0.28, "HISS": 0.38, "HSE06, relaxed": 0.27}, "barrier_eV": {"r²SCAN": 0.92, "HSE06": 0.99, "DD-PBE0": 1.0, "HISS": 1.14, "HSE06, relaxed": 0.99}, "barrier's_range_across_methods": {"eV": 0.22, "percent_of_their_mean": 22}, "zero-point_change_eV": -0.08, "rates": {"100 °C": {"prefactor_THz": 440.0, "log10_of_the_rate_per_second": {"r²SCAN": 2.2, "HSE06": 1.3, "DD-PBE0": 1.2, "HISS": -0.8, "HSE06, relaxed": 1.3}, "range_in_decades": 3.0, "H's_rate_over_D's": 1.5}, "250 °C": {"prefactor_THz": 310.0, "log10_of_the_rate_per_second": {"r²SCAN": 5.6, "HSE06": 5.0, "DD-PBE0": 4.9, "HISS": 3.5, "HSE06, relaxed": 5.0}, "range_in_decades": 2.1, "H's_rate_over_D's": 1.4}, "400 °C": {"prefactor_THz": 270.0, "log10_of_the_rate_per_second": {"r²SCAN": 7.5, "HSE06": 7.0, "DD-PBE0": 7.0, "HISS": 5.9, "HSE06, relaxed": 7.0}, "range_in_decades": 1.6, "H's_rate_over_D's": 1.4}}}]}, {"charge": "−1", "start": {"hydrogen_is": "H on metal", "hydrogen": [{"nearest_O_Å": 2.326, "its_metals": "Sn at 1.76 Å (5 O), Zn at 1.92 Å (4 O)", "Bader_charge_e": -0.44}]}, "search": "22 relaxations at neighbouring places, 12 NEBs and 18 saddles", "ionising": "It can give electrons to the conduction band, as it becomes a hydroxyl. In r²SCAN the lowest such way found has its top 0.67 eV over the start. That is only an upper bound, and has no rate, since the band lies well over its true edge at this k-point. That way is lower than any hop that was found at this charge, so in r²SCAN it would probably ionise first.", "hops": [{"hop": "H moves among the metals", "saddles_on_the_way": 1, "H_moves_Å": [3.0], "film's_change": {"furthest_move": "O by 1.31 Å", "move_over_0.5_Å": "9 O, 2 Zn and 4 In", "bonds_broken": "2 In–O and 3 Zn–O", "bonds_made": "4 In–O, 2 Sn–O and 2 Zn–O"}, "saddle": {"its_unstable_mode_moves_most": "H", "hydrogen": [{"nearest_O_Å": 2.406, "its_metals": "In at 1.89 Å (5 O)", "Bader_charge_e": -0.46}], "atoms_within_3.5_Å_of_the_moving_H_xyz": "H 0.00 0.00 0.00; In -1.29 -1.15 0.75; Ga -0.06 -0.95 -2.13; O -1.81 -0.77 -1.38; O 0.56 -1.60 1.74; Sn 0.79 2.24 -0.71; O 0.55 0.95 -2.29; O 0.65 2.07 1.39; In 2.16 -1.67 0.44; O 1.77 -1.38 -1.65; O 2.73 0.27 0.62; O -2.60 0.80 0.90; O -1.25 2.55 -0.61; Sn -2.69 1.16 -1.19; In -1.49 2.53 1.65", "imaginary_wavenumber_cm⁻¹": 76}, "end": {"hydrogen_is": "H on metal", "hydrogen": [{"nearest_O_Å": 2.26, "its_metals": "Ga at 1.70 Å (5 O), In at 1.87 Å (5 O), In at 2.06 Å (5 O)", "Bader_charge_e": -0.49}]}, "end_over_the_start_eV": {"r²SCAN": 0.67, "HSE06": 0.75, "DD-PBE0": 0.75, "HISS": 0.78, "HSE06, relaxed": 0.79}, "barrier_eV": {"r²SCAN": 1.07, "HSE06": 1.02, "DD-PBE0": 1.02, "HISS": 1.04, "HSE06, relaxed": 1.06}, "barrier's_range_across_methods": {"eV": 0.05, "percent_of_their_mean": 5}, "repeats": [{"method": "Exact exchange with RPA correlation in our DFT code, on r²SCAN's orbitals, with a screening cutoff of 200 eV and at the same k-point and structures. The program warns of so coarse a mesh, but in one InGaZnO₄ cell a 2×2×2 one moved a level and two barriers by under 0.01 eV (about 1% of a barrier).", "barrier_eV": 1.04}], "zero-point_change_eV": -0.05, "rates": {"100 °C": {"prefactor_THz": 21.0, "log10_of_the_rate_per_second": {"r²SCAN": -1.1, "HSE06": -0.4, "DD-PBE0": -0.4, "HISS": -0.7, "HSE06, relaxed": -0.9}, "range_in_decades": 0.7, "H's_rate_over_D's": 1.4}, "250 °C": {"prefactor_THz": 16.0, "log10_of_the_rate_per_second": {"r²SCAN": 2.9, "HSE06": 3.4, "DD-PBE0": 3.4, "HISS": 3.2, "HSE06, relaxed": 3.0}, "range_in_decades": 0.5, "H's_rate_over_D's": 1.3}, "400 °C": {"prefactor_THz": 14.0, "log10_of_the_rate_per_second": {"r²SCAN": 5.1, "HSE06": 5.5, "DD-PBE0": 5.5, "HISS": 5.3, "HSE06, relaxed": 5.2}, "range_in_decades": 0.4, "H's_rate_over_D's": 1.2}}}, {"hop": "from H on metal to a hydroxyl", "saddles_on_the_way": 1, "H_moves_Å": [2.21], "film's_change": {"furthest_move": "O by 0.54 Å", "move_over_0.5_Å": "1 O", "bonds_broken": "1 In–O and 1 Sn–O", "bonds_made": "1 In–O"}, "saddle": {"its_unstable_mode_moves_most": "H", "hydrogen": [{"nearest_O_Å": 1.467, "its_metals": "Sn at 1.73 Å (4 O)", "Bader_charge_e": -0.04}], "atoms_within_3.5_Å_of_the_moving_H_xyz": "H 0.00 0.00 0.00; O -1.30 0.68 0.02; Sn 1.40 0.37 -0.96; In -1.28 0.43 2.15; Sn -2.33 -0.94 -0.65; O 1.81 1.97 0.32; O -0.93 -2.57 -0.64; O 1.35 -1.29 -2.22; O 0.71 0.08 2.86; O 0.55 1.68 -2.37; O -2.28 -1.43 1.45; O -1.92 -0.79 -2.67", "imaginary_wavenumber_cm⁻¹": 1021}, "end": {"hydrogen_is": "a hydroxyl", "hydrogen": [{"nearest_O_Å": 0.992, "next_O_Å": 2.69, "between_those_O_Å": 3.43, "nearest_O's_metals": "Sn at 2.12 Å (6 O), In at 2.21 Å (6 O)", "Bader_charge_e": 0.45}], "trapped_electrons": {"of_the_highest_filled_level": "Sn with 4 O has 19% (and gains 0.83 e)"}}, "end_over_the_start_eV": {"r²SCAN": 0.87, "HSE06": 0.87, "DD-PBE0": 0.91, "HISS": 1.13, "HSE06, relaxed": 0.82}, "barrier_eV": {"r²SCAN": 1.43, "HSE06": 1.41, "DD-PBE0": 1.42, "HISS": 1.54, "HSE06, relaxed": 1.43}, "barrier's_range_across_methods": {"eV": 0.14, "percent_of_their_mean": 9}, "zero-point_change_eV": -0.07, "rates": {"100 °C": {"prefactor_THz": 170.0, "log10_of_the_rate_per_second": {"HSE06": -4.8, "DD-PBE0": -5.0, "HISS": -6.6, "HSE06, relaxed": -5.1}, "range_in_decades": 1.8, "H's_rate_over_D's": 2.6}, "250 °C": {"prefactor_THz": 87.0, "log10_of_the_rate_per_second": {"HSE06": 0.4, "DD-PBE0": 0.2, "HISS": -0.9, "HSE06, relaxed": 0.2}, "range_in_decades": 1.3, "H's_rate_over_D's": 1.9}, "400 °C": {"prefactor_THz": 66.0, "log10_of_the_rate_per_second": {"HSE06": 3.3, "DD-PBE0": 3.2, "HISS": 2.3, "HSE06, relaxed": 3.1}, "range_in_decades": 1.0, "H's_rate_over_D's": 1.7}}, "notes": ["At the saddle, in r²SCAN, the highest filled level lies over the conduction edge or within 0.3 eV of it, so in a larger cell the band may take its electrons.", "At the end, in r²SCAN, HSE06 and relaxed HSE06, the highest filled level lies over the conduction edge or within 0.3 eV of it, so in a larger cell the band may take its electrons."]}]}], "note_on_the_runs": "A run of rough relaxations has up to four, with the time of all and the steps of the longest.", "run_times": ["rough r²SCAN relaxations of a search, in our DFT code, 10 runs (146 atoms): 382 to 1,238 s each on 4 vCPUs (AMD EPYC, Intel Xeon).", "rough r²SCAN bands, with their saddles and descents, in our DFT code, 42 runs (146 atoms): 171 to 6,751 s each on 4 vCPUs (AMD EPYC, AMD EPYC 9755, Intel Xeon).", "r²SCAN saddle search and single point, in our DFT code, 8 runs (146 atoms): 143 to 368 s each on 8 vCPUs (AMD EPYC, AMD EPYC 9755, Intel Xeon).", "a rough r²SCAN saddle and its descents, in our DFT code (146 atoms): 331 s on 4 vCPUs (AMD EPYC 9755).", "single points in HSE06, DD-PBE0, HISS, with the search for lower states, in our DFT code, 12 runs (146 atoms): 36 to 88 s each on one H100.", "HSE06 saddle search and single point, in our DFT code, 6 runs (146 atoms): 26 to 38 s each on one H100.", "r²SCAN relaxation and single point, in our DFT code, 6 runs (146 atoms): 117 to 254 s each on 8 vCPUs (AMD EPYC, Intel Xeon).", "HSE06 relaxation and single point, in our DFT code, 6 runs (146 atoms): 22 to 31 s each on one H100.", "the whole cell's rough r²SCAN force constants, by finite differences, in our DFT code, 9 runs (146 atoms): 130 to 259 s each on one H100.", "single point with r²SCAN, then the RPA, in our DFT code, 4 runs (146 atoms): 63 to 72 s each on one H100.", "single points in r²SCAN, HSE06, DD-PBE0, HISS, with the search for lower states, in our DFT code, 2 runs (146 atoms): 41 to 42 s each on one H100."]}